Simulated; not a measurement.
{"formula": "CaP", "space_group": "P-62m", "property": "infrared spectrum", "method": {"name": "r²SCAN, from the harmonic vibrations at Γ and the Born charges", "program": "dft", "known_error": "In our tests of r²SCAN on 200 measured infrared and Raman lines of 41 crystals, half of the frequencies were within 1.6% and nine in ten within 7%, soft ones worst, but no intensity was compared with a measurement."}, "notes": ["By symmetry, the optical modes are 4A1′ + 5E″, seen in Raman spectra alone; 3A2″, seen in infrared spectra alone; 6E′, seen in both Raman and infrared spectra; and A1″ + 3A2′, seen in neither.", "Only a few kinds of bond are examined in naming a mode's motion, so it may also stretch others.", "The lines are at their harmonic, transverse frequencies. Stability away from Γ wasn't calculated. Intensities are areas, averaged over directions and for a mole of the formula as it's written. A relative one has the largest as 100, and is null where symmetry forbids the line. Brackets give the direction of the field that is absorbed. Only the main shares of the kinetic energy are given."], "caution": "Some of these results are doubtful; see the notes after them.", "structure": {"cell": {"a": 7.638, "c": 5.724}, "sites": [["Ca", "3f", 0.3083, 0, 0], ["Ca", "3g", 0.6428, 0, 0.5], ["P", "2e", 0, 0, 0.3042], ["P", "4h", "1/3", "2/3", 0.2007]], "relaxed_in": "r²SCAN", "starting_structure": "a calculated one from the Materials Project"}, "values": {"infrared_active_lines": 9, "strongest_line_cm-1": 260, "its_intensity_km_per_mol": 279, "total_intensity_km_per_mol": 728, "highest_polar_longitudinal_frequency_cm-1": 332, "lines": [{"frequency_cm-1": 148, "symmetry": "A1″", "relative_intensity": null, "raman_active": false, "kinetic_energy": "P 100%", "motion": "shifts P₂ groups"}, {"frequency_cm-1": 153, "symmetry": "A2″ (∥ c)", "relative_intensity": 0, "raman_active": false, "kinetic_energy": "P 97%", "motion": "shifts P₂ groups"}, {"frequency_cm-1": 159, "symmetry": "A2′", "relative_intensity": null, "raman_active": false, "kinetic_energy": "Ca 96%"}, {"frequency_cm-1": 161, "symmetry": "E″", "relative_intensity": null, "raman_active": true, "kinetic_energy": "Ca 78%, P 22%"}, {"frequency_cm-1": 164, "symmetry": "A1′", "relative_intensity": null, "raman_active": true, "kinetic_energy": "Ca 98%"}, {"frequency_cm-1": 164, "symmetry": "E″", "relative_intensity": null, "raman_active": true, "kinetic_energy": "Ca 85%"}, {"frequency_cm-1": 166, "symmetry": "E′ (⊥ c)", "relative_intensity": 0, "raman_active": true, "kinetic_energy": "Ca 73%, P 27%"}, {"frequency_cm-1": 169, "symmetry": "E′ (⊥ c)", "relative_intensity": 1, "raman_active": true, "kinetic_energy": "Ca 77%, P 23%"}, {"frequency_cm-1": 186, "symmetry": "E″", "relative_intensity": null, "raman_active": true, "kinetic_energy": "P 90%", "motion": "turns P₂ groups"}, {"frequency_cm-1": 187, "symmetry": "E′ (⊥ c)", "relative_intensity": 8, "raman_active": true, "kinetic_energy": "Ca 88%"}, {"frequency_cm-1": 210, "symmetry": "A2″ (∥ c)", "relative_intensity": 83, "raman_active": false, "kinetic_energy": "P 53%, Ca 47%"}, {"frequency_cm-1": 220, "symmetry": "E″", "relative_intensity": null, "raman_active": true, "kinetic_energy": "P 92%", "motion": "turns P₂ groups"}, {"frequency_cm-1": 233, "symmetry": "E″", "relative_intensity": null, "raman_active": true, "kinetic_energy": "P 82%, Ca 18%", "motion": "turns P₂ groups"}, {"frequency_cm-1": 242, "symmetry": "A2″ (∥ c)", "relative_intensity": 1, "raman_active": false, "kinetic_energy": "Ca 94%"}, {"frequency_cm-1": 243, "symmetry": "A2′", "relative_intensity": null, "raman_active": false, "kinetic_energy": "Ca 100%"}, {"frequency_cm-1": 244, "symmetry": "A1′", "relative_intensity": null, "raman_active": true, "kinetic_energy": "Ca 99%"}, {"frequency_cm-1": 244, "symmetry": "E′ (⊥ c)", "relative_intensity": 9, "raman_active": true, "kinetic_energy": "P 78%, Ca 22%", "motion": "shifts P₂ groups"}, {"frequency_cm-1": 260, "symmetry": "E′ (⊥ c)", "relative_intensity": 100, "raman_active": true, "kinetic_energy": "P 60%, Ca 40%", "motion": "shifts P₂ groups"}, {"frequency_cm-1": 269, "symmetry": "E′ (⊥ c)", "relative_intensity": 57, "raman_active": true, "kinetic_energy": "P 57%, Ca 43%", "motion": "shifts P₂ groups"}, {"frequency_cm-1": 382, "symmetry": "A2′", "relative_intensity": null, "raman_active": false, "kinetic_energy": "P 96%", "motion": "stretches P–P"}, {"frequency_cm-1": 385, "symmetry": "A1′", "relative_intensity": null, "raman_active": true, "kinetic_energy": "P 99%", "motion": "stretches P–P"}, {"frequency_cm-1": 437, "symmetry": "A1′", "relative_intensity": null, "raman_active": true, "kinetic_energy": "P 98%", "motion": "stretches P–P"}]}, "ground_state": {"method": "r²SCAN", "program": "dft", "energy_above_hull_meV_per_atom": 0, "magnetic_order": "none"}, "notes_on_the_results": {"notes": ["The second strongest line, at 210 cm⁻¹, is 83% as strong as the strongest, so a small error could make them change places.", "The Born charges, as means over directions and each element's atoms, are 2.08 for Ca and −2.08 for P.", "The remaining notes are on the crystal's structure and ground state.", "At its size, the gap in r²SCAN is typically 20 to 40% too narrow, by our tests, and can be under half the real one."]}, "run_times": {"this_property": ["r²SCAN DFPT Γ-point phonons, permittivity and Born charges with their ground state (12 atoms, 96 k-points, 288-point k-mesh for the density and further k-points of its own for the field's response): 81 s on 16 vCPUs (AMD EPYC)."]}}